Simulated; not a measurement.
{"material": "amorphous SiO₂/largely crystalline HfO₂ with an oxide layer of 50% Ge and 50% Ho", "family": "dipole layers between amorphous silica and largely crystalline hafnia", "design": {"dopant": "Ho", "codopant": "Ge", "share": 50}, "added_cations_1e14_per_cm2": {"Ge": 3.63, "Ho": 3.63}, "method": "Learned potentials made this structure. NEP89 quenched the two films, and PET-MAD relaxed them, and then, with every mass set to 25 u, melted the middle of the stack at 5000 K, held it at 3200 K for 4.5 ps, cooled it to 1400 K in 9 ps and then to 100 K, and relaxed it. r²SCAN in our DFT code at 500 eV (PAW, Γ point, dipole correction) then relaxed it for up to 12 steps, towards 0.12 eV/Å. Atoms tagged 0 stayed where the potentials put them, and those tagged 2 moved as one body. The undoped stacks' and crystalline oxides' values were calculated beforehand in our DFT code, with the same PAW files. A threshold shift is the vacuum step of a blank, which is the same stack with a layer of HfO₂, less this stack's. The learned potential is poor for open 4f shells, so it melted Y in place of Ho, and only the DFT relaxation tells the two apart. There Ho is trivalent, with its 4f electrons held in the core, so their levels are left out of the gap.", "check_against_measurements": "This method missed its check: for six elements, differences between mean shifts were 0.32 V off, where 0.25 was allowed and predicting no change gives 0.44. That supports a large change's direction, and not its size. The other quantities are unchecked. No measured shift was compared for Ge. No measured shift was compared for Ho.", "limits": "There is no silicon channel, gate metal or fixed charge, and the layer was put at the interface by hand. The potentials have no explicit long-range electrostatics. PET-MAD's energies favour large dipoles more than r²SCAN's do, so it probably exaggerates differences between layers. The slab's free faces can set its gap. The melt's height is fixed by an assumed volume for each oxide, which the added thickness mostly repeats.", "note": "This is one small glass. Its step scatters from glass to glass by 0.6 to 1.2 V, depending on the layer, so only the mean of many is a prediction. A state's shares are as our DFT code divides it among the atoms, and another division would give other shares.", "caution": "Some of these results are doubtful; see the notes after them.", "zero_of_the_shifts": "The blank only adds HfO₂ to HfO₂, which should shift nothing, yet its vacuum step lies 0.26 ± 0.05 V from that of the stack with no layer, for an unknown cause. So the zero of these shifts is unsure by about that much, and those from the blank were mostly more negative than the measured ones. This layer's mean shift is negative from the blank and positive from the stack with no layer, so the calculation doesn't show which way it moves a threshold.", "threshold_shift_of_all_cells_V": {"mean": -0.225, "standard_error": 0.069, "cells": 126, "mean_from_the_stack_with_no_layer": 0.033}, "r2SCAN": {"vacuum_step_hafnia_less_silica_eV": -1.187, "slab_gap_eV": 3.964, "highest_filled_state_shares": {"O": 0.94, "Si": 0.0, "Hf": 0.06, "Ho": 0.0, "Ge": 0.0}, "lowest_empty_state_shares": {"O": 0.61, "Si": 0.02, "Hf": 0.18, "Ho": 0.08, "Ge": 0.1}, "threshold_shift_V": -0.313, "largest_force_left_eV_per_angstrom": 0.075, "dopants": {"Ge": {"effective_coordination_number": 4.12, "oxygen_bond_angstrom": 1.768, "share_of_its_oxygens_on_Si": 0.06, "share_of_its_oxygens_on_Hf": 0.81}, "Ho": {"effective_coordination_number": 4.47, "oxygen_bond_angstrom": 2.238, "share_of_its_oxygens_on_Si": 0.5, "share_of_its_oxygens_on_Hf": 0.55}}, "Si_O_Si_bridges": 44, "oxygens_on_one_Si": 9, "O_O_bonds": 0}, "structure_from_the_learned_potentials": {"cell_angstrom": [10.5, 10.5, 29.0], "elements": "O Si O O O O Si O O O Si O O O Si O O Si O Si O Si O O O Si O Si Si O Si Si O O O O Si O O O O O Si O O O O O Si Si Si Si O O O O O O O O Si O O Si Si Si O O Si O Si O O Hf O Hf Hf Hf Hf O Hf O Hf Hf O O Hf O Hf O Hf O Hf O O Hf O O O Hf O Hf O O O O O O O O O O Hf O O O O O O O O O O O Hf Hf Hf O Hf O O Hf O O O O Hf O Hf O Hf O O O Ho O O O Ge Ge O O Ho Ge O Ho O O Ho Ge O O O O O O", "tags": "0101000010011010010001010111010000100011110111101101010110111110100100111122112212211212121122221111122122211221212221111222122111121211122221211111111111111111111111", "positions_angstrom": [[2.121, 7.28, 5.137], [7.114, 8.94, 9.679], [10.264, 1.556, 7.872], [6.946, 3.821, 15.636], [2.691, 8.242, 7.626], [8.355, 8.876, 6.692], [4.831, 10.38, 6.021], [0.05, 10.174, 5.911], [8.026, 1.38, 16.737], [6.27, 8.581, 8.259], [0.687, 0.964, 6.648], [4.413, 9.814, 16.681], [1.192, 2.369, 9.924], [10.127, 7.461, 5.508], [1.136, 6.809, 11.259], [0.096, 8.623, 7.924], [5.405, 4.219, 6.287], [5.982, 5.162, 9.913], [1.073, 3.748, 7.477], [0.381, 2.865, 8.631], [3.674, 9.359, 5.442], [8.412, 3.658, 10.162], [3.021, 3.514, 5.614], [6.977, 6.334, 10.3], [0.8, 4.905, 5.153], [5.07, 5.047, 12.805], [5.431, 6.483, 13.601], [7.067, 3.031, 14.188], [0.868, 6.426, 5.721], [6.878, 3.821, 9.661], [1.425, 3.586, 5.902], [3.498, 0.993, 8.243], [4.831, 1.484, 5.547], [4.603, 10.494, 7.613], [7.825, 10.426, 9.763], [6.742, 6.724, 6.53], [9.913, 8.779, 6.462], [4.023, 2.496, 7.845], [3.309, 0.834, 9.834], [3.036, 2.865, 11.58], [8.568, 2.24, 10.861], [9.342, 0.238, 12.209], [6.857, 8.356, 6.773], [3.579, 4.636, 13.329], [1.034, 3.419, 13.194], [9.602, 3.774, 9.073], [4.938, 5.112, 11.175], [1.055, 6.288, 7.339], [2.334, 4.052, 12.445], [6.843, 7.366, 13.765], [1.317, 7.613, 8.229], [8.4, 6.661, 11.103], [0.813, 2.128, 5.498], [10.06, 6.772, 11.579], [2.126, 0.716, 7.391], [6.494, 8.913, 13.419], [1.751, 0.574, 11.962], [6.137, 9.443, 5.777], [6.742, 0.644, 11.94], [1.474, 7.194, 9.749], [5.916, 9.803, 12.181], [8.711, 4.884, 11.206], [6.249, 1.671, 14.331], [5.452, 5.758, 6.9], [8.204, 0.696, 11.184], [3.242, 7.932, 6.109], [4.287, 6.706, 6.293], [5.902, 8.935, 10.816], [4.372, 2.923, 6.302], [5.309, 5.519, 8.507], [2.304, 1.619, 10.843], [8.424, 8.091, 10.235], [3.122, 7.001, 18.105], [9.694, 3.036, 19.844], [2.537, 3.422, 21.842], [4.287, 4.837, 22.328], [6.231, 2.698, 19.841], [2.539, 3.305, 19.63], [4.287, 10.084, 22.341], [6.041, 5.949, 22.048], [4.154, 0.585, 18.294], [9.536, 3.419, 21.846], [0.787, 4.834, 22.328], [0.946, 5.904, 18.192], [4.289, 2.221, 19.742], [2.536, 0.697, 22.045], [7.641, 5.559, 18.583], [4.286, 8.71, 23.813], [1.719, 9.09, 16.048], [7.783, 3.461, 23.801], [2.608, 9.454, 13.044], [1.94, 9.711, 17.99], [9.538, 2.168, 23.43], [2.536, 8.67, 21.858], [4.283, 3.465, 23.799], [0.788, 10.082, 22.341], [2.146, 0.161, 14.601], [8.089, 9.766, 20.216], [7.918, 6.895, 19.955], [9.314, 8.205, 19.779], [2.23, 4.438, 18.052], [7.789, 4.834, 22.331], [0.786, 6.268, 23.859], [2.352, 1.651, 18.255], [4.287, 1.026, 23.858], [6.034, 3.424, 21.844], [6.034, 8.672, 21.858], [0.91, 2.013, 20.174], [7.837, 4.318, 20.153], [0.788, 1.024, 23.86], [0.79, 3.463, 23.799], [8.856, 8.927, 17.874], [2.537, 7.415, 23.437], [4.223, 4.736, 20.041], [7.792, 6.268, 23.861], [9.537, 0.691, 22.05], [6.039, 0.697, 22.047], [0.653, 4.602, 20.087], [9.486, 3.67, 17.89], [4.542, 5.082, 16.171], [0.78, 9.836, 20.189], [9.538, 5.947, 22.043], [9.535, 8.668, 21.856], [4.287, 6.27, 23.857], [7.986, 0.226, 18.446], [7.786, 10.082, 22.343], [6.037, 2.172, 23.428], [8.644, 3.01, 13.776], [2.554, 8.455, 19.766], [6.269, 3.868, 18.186], [6.098, 0.839, 18.689], [2.538, 2.173, 23.427], [4.138, 7.398, 20.411], [2.536, 5.949, 22.043], [0.922, 7.308, 16.69], [1.863, 7.897, 12.178], [9.406, 7.6, 16.062], [7.787, 1.023, 23.863], [9.538, 7.415, 23.437], [0.787, 8.71, 23.813], [6.039, 7.418, 23.439], [5.837, 6.523, 18.136], [7.782, 8.709, 23.815], [3.814, 10.028, 19.946], [4.555, 0.705, 15.011], [4.575, 2.172, 16.636], [7.909, 6.775, 12.718], [1.659, 5.303, 11.63], [4.412, 6.262, 19.169], [1.099, 0.604, 18.978], [0.178, 2.104, 15.631], [8.069, 1.827, 19.821], [0.07, 1.339, 13.621], [5.462, 3.688, 16.588], [10.029, 1.056, 18.256], [9.762, 4.872, 13.24], [9.337, 6.275, 17.759], [6.261, 4.018, 13.128], [4.713, 7.153, 16.084], [9.517, 2.238, 16.828], [9.738, 6.166, 14.843], [3.068, 8.244, 14.781], [0.77, 7.314, 19.611], [4.427, 10.173, 12.771], [10.395, 9.214, 15.302], [7.191, 7.385, 15.357]]}, "structure_after_r2SCAN": {"cell_angstrom": [10.5, 10.5, 29.0], "elements": "O Si O O O O Si O O O Si O O O Si O O Si O Si O Si O O O Si O Si Si O Si Si O O O O Si O O O O O Si O O O O O Si Si Si Si O O O O O O O O Si O O Si Si Si O O Si O Si O O Hf O Hf Hf Hf Hf O Hf O Hf Hf O O Hf O Hf O Hf O Hf O O Hf O O O Hf O Hf O O O O O O O O O O Hf O O O O O O O O O O O Hf Hf Hf O Hf O O Hf O O O O Hf O Hf O Hf O O O Ho O O O Ge Ge O O Ho Ge O Ho O O Ho Ge O O O O O O", "tags": "0101000010011010010001010111010000100011110111101101010110111110100100111122112212211212121122221111122122211221212221111222122111121211122221211111111111111111111111", "positions_angstrom": [[2.121, 7.28, 5.137], [7.072, 8.946, 9.683], [10.264, 1.556, 7.872], [6.632, 4.096, 15.467], [2.691, 8.242, 7.626], [8.355, 8.876, 6.692], [4.831, 10.38, 6.021], [0.05, 10.174, 5.911], [7.821, 1.762, 16.59], [6.27, 8.581, 8.259], [0.687, 0.964, 6.648], [4.011, 10.206, 16.506], [1.2, 2.397, 9.918], [10.127, 7.461, 5.508], [1.084, 6.776, 11.249], [0.096, 8.623, 7.924], [5.405, 4.219, 6.287], [5.908, 5.144, 9.937], [1.073, 3.748, 7.477], [0.381, 2.865, 8.631], [3.674, 9.359, 5.442], [8.401, 3.663, 10.172], [3.021, 3.514, 5.614], [6.831, 6.296, 10.511], [0.8, 4.905, 5.153], [4.913, 5.077, 12.69], [5.296, 6.528, 13.441], [6.866, 3.162, 14.125], [0.868, 6.426, 5.721], [6.868, 3.845, 9.674], [1.425, 3.586, 5.902], [3.498, 0.993, 8.243], [4.831, 1.484, 5.547], [4.603, 10.494, 7.613], [7.821, 10.409, 9.791], [6.742, 6.724, 6.53], [9.913, 8.779, 6.462], [4.023, 2.496, 7.845], [3.306, 0.84, 9.834], [2.949, 2.763, 11.691], [8.545, 2.245, 10.88], [9.22, 0.232, 12.271], [6.857, 8.356, 6.773], [3.454, 4.644, 13.296], [0.895, 3.436, 13.178], [9.592, 3.761, 9.082], [4.722, 5.067, 11.065], [1.055, 6.288, 7.339], [2.209, 4.024, 12.426], [6.71, 7.375, 13.692], [1.317, 7.613, 8.229], [8.337, 6.636, 11.148], [0.813, 2.128, 5.498], [10.016, 6.798, 11.61], [2.126, 0.716, 7.391], [6.434, 8.922, 13.311], [1.618, 0.488, 11.849], [6.137, 9.443, 5.777], [6.644, 0.7, 11.903], [1.427, 7.196, 9.747], [5.818, 9.855, 12.135], [8.71, 4.893, 11.213], [6.049, 1.802, 14.277], [5.452, 5.758, 6.9], [8.136, 0.713, 11.207], [3.242, 7.932, 6.109], [4.287, 6.706, 6.293], [5.82, 8.993, 10.764], [4.372, 2.923, 6.302], [5.309, 5.519, 8.507], [2.25, 1.575, 10.831], [8.334, 8.013, 10.204], [2.88, 7.382, 17.963], [9.43, 3.38, 19.694], [2.274, 3.801, 21.688], [4.024, 5.216, 22.174], [5.983, 3.062, 19.694], [2.29, 3.66, 19.493], [4.024, 10.463, 22.187], [5.778, 6.328, 21.894], [3.886, 0.956, 18.155], [9.273, 3.798, 21.692], [0.524, 5.213, 22.174], [0.654, 6.207, 18.103], [4.043, 2.591, 19.585], [2.274, 1.076, 21.891], [7.363, 5.955, 18.45], [4.023, 9.089, 23.659], [1.595, 9.35, 15.98], [7.52, 3.84, 23.647], [2.519, 9.451, 12.972], [1.659, 10.062, 17.883], [9.275, 2.547, 23.276], [2.273, 9.05, 21.704], [4.02, 3.844, 23.645], [0.525, 10.461, 22.187], [1.994, 0.313, 14.436], [7.842, 10.137, 20.047], [7.649, 7.278, 19.818], [9.058, 8.572, 19.624], [1.986, 4.791, 17.925], [7.526, 5.213, 22.177], [0.524, 6.648, 23.705], [2.089, 2.014, 18.129], [4.024, 1.404, 23.704], [5.771, 3.803, 21.69], [5.772, 9.051, 21.704], [0.648, 2.381, 20.047], [7.58, 4.687, 19.986], [0.525, 1.403, 23.706], [0.527, 3.842, 23.645], [8.598, 9.271, 17.704], [2.274, 7.794, 23.283], [3.964, 5.112, 19.896], [7.53, 6.647, 23.708], [9.274, 1.07, 21.896], [5.776, 1.076, 21.894], [0.383, 4.975, 19.941], [9.341, 4.006, 17.721], [4.252, 5.394, 16.071], [0.521, 10.199, 20.064], [9.275, 6.326, 21.89], [9.272, 9.047, 21.702], [4.024, 6.649, 23.703], [7.723, 0.577, 18.277], [7.523, 10.461, 22.189], [5.774, 2.551, 23.274], [8.462, 3.165, 13.822], [2.29, 8.813, 19.635], [6.012, 4.225, 18.039], [5.837, 1.206, 18.499], [2.275, 2.552, 23.273], [3.881, 7.762, 20.292], [2.273, 6.328, 21.889], [0.682, 7.65, 16.626], [1.88, 7.817, 12.17], [9.247, 7.876, 15.91], [7.524, 1.402, 23.709], [9.276, 7.794, 23.283], [0.524, 9.089, 23.659], [5.776, 7.796, 23.285], [5.574, 6.906, 18.001], [7.519, 9.088, 23.661], [3.557, 10.391, 19.796], [4.205, 1.082, 14.861], [4.279, 2.513, 16.487], [7.882, 6.755, 12.778], [1.589, 5.248, 11.536], [4.145, 6.642, 19.034], [0.841, 0.964, 18.858], [0.063, 2.277, 15.564], [7.806, 2.185, 19.667], [-0.008, 1.282, 13.652], [5.188, 4.009, 16.46], [9.766, 1.394, 18.155], [9.65, 4.916, 13.308], [9.078, 6.617, 17.647], [6.127, 4.062, 12.948], [4.565, 7.404, 15.955], [9.347, 2.551, 16.687], [9.634, 6.348, 14.829], [2.912, 8.388, 14.744], [0.515, 7.672, 19.48], [4.324, 10.202, 12.724], [10.279, 9.507, 15.132], [6.97, 7.459, 15.304]]}, "notes_on_the_results": {"known_limit": "Where our DFT code holds a lanthanide's 4f shell in the core, it uses pslibrary's PAW files with an added f projector. That projector was set by agreement with VASP, so a repeat in VASP isn't wholly independent. "}, "run_times": ["melt and quench of 2 cells with the learned potential PET-MAD, 64 runs (166 atoms): 2,345 to 5,804 s each on 4 vCPUs (AMD EPYC, Intel Xeon).", "r²SCAN relaxation in our DFT code, 127 runs (166 atoms): 104 to 1,293 s each on 16 vCPUs (AMD EPYC, Intel Xeon).", "HSE06 single point in our DFT code, 4 runs (166 atoms): 643 to 992 s each on 16 vCPUs (AMD EPYC)."]}